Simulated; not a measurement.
{"formula": "Y3Mg2Ir2PtZn", "space_group": "Amm2", "property": "electric field gradients and quadrupole couplings", "method": {"name": "r²SCAN", "program": "dft", "known_error": "These runs use's own PAW data, which differ from the ground state's."}, "notes": ["The gradients are for atoms at rest. Vzz is the tensor's principal value of largest size. A coupling is the size of eQVzz/h, for the isotope's tabulated quadrupole moment Q (Stone, IAEA, INDC(NDS)-0833, 2021). A site's number counts its element's sites in the structure's order.", "Spin–orbit coupling is left out, which can move the gradients at and beside Ir and Pt. In our tests it moved some heavy elements' by next to nothing, and Bi's in Bi₂Se₃ by over half.", "At Y1, Y2, Mg, Pt and Zn, a coarser mesh of k-points may change the gradient by up to a quarter, or by 0.04 × 10²¹ V/m² where it is small.", "We haven't compared a gradient at Pt with measurement, so the known error doesn't cover it."], "caution": "Some of these results are doubtful; see the notes after them.", "structure": {"cell": {"a": 3.971, "b": 12.562, "c": 7.253}, "sites": [["Y", "2a", 0, 0, 0], ["Y", "4d", 0, 0.2017, 0.3671], ["Mg", "4e", 0.5, 0.1221, 0.7003], ["Ir", "4e", 0.5, 0.1667, 0.0763], ["Pt", "2a", 0, 0, 0.5708], ["Zn", "2b", 0.5, 0, 0.3234]], "relaxed_in": "r²SCAN", "starting_structure": "a calculated one from the Open Quantum Materials Database"}, "values": {"sites": {"Y1": {"Vzz_1e21_V_per_m2": 3.22, "asymmetry": 0.89}, "Y2": {"Vzz_1e21_V_per_m2": 3.36, "asymmetry": 0.66}, "Mg": {"Vzz_1e21_V_per_m2": -0.76, "asymmetry": 0.32, "isotope": "25Mg", "quadrupole_coupling_size_MHz": 3.66, "highest_NQR_line_MHz": 1.08}, "Ir": {"Vzz_1e21_V_per_m2": 17.9, "asymmetry": 0.5, "Vzz_axis": "along a", "isotope": "191Ir", "quadrupole_coupling_size_MHz": 353, "highest_NQR_line_MHz": 183}, "Pt": {"Vzz_1e21_V_per_m2": -12.5, "asymmetry": 0.2}, "Zn": {"Vzz_1e21_V_per_m2": -1.98, "asymmetry": 0.12, "isotope": "67Zn", "quadrupole_coupling_size_MHz": 5.83, "highest_NQR_line_MHz": 1.74}}}, "ground_state": {"method": "r²SCAN", "program": "dft", "energy_above_hull_meV_per_atom": 4, "magnetic_order": "none"}, "notes_on_the_results": {"notes": ["By Löwdin's projections in the DFT code, Ir's d orbitals hold 8.39 electrons, and dxy + dx²−y² − (dxz + dyz)/2 − dz² is +0.03, with z along the axis of Vzz. These counts move charge from anions to cations, so they compare only between sites with like neighbours, and to about 0.03 electron. A positive imbalance makes Vzz more positive, but uneven p orbitals, which aren't counted, often outweigh it.", "The gradient at Pt is what is left of large parts that cancel.", "The gradient at Ir is less sure than the known error says.", "Where the asymmetry is near 1, Vzz's sign and axis say little."]}, "run_times": {"this_property": ["r²SCAN single point with electric field gradients (9 atoms, 2,448 k-points): 3.1 min on 4 vCPUs (Intel Xeon).", "r²SCAN single point with electric field gradients on a coarser k-mesh as a check (9 atoms, 1,080 k-points): 70 s on 4 vCPUs (Intel Xeon).", "r²SCAN single point (9 atoms, 480 k-points): 52 s on 4 vCPUs (AMD EPYC).", "Together these used 21 vCPU-minutes."]}}